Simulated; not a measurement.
{"step": "RhCl(CO)2* + SiH3* → Rh(CO)2* + SiH3Cl*", "face": "MnP-type RhSi(011)", "about": "Part of a network of reactions for the thermal atomic layer deposition of RhSi on itself. The slab was cut from the crystal at rev-vdW-DF2's lattice (a = 5.570, b = 3.107, c = 6.393 Å), and is 7.0 Å thick, with its lowest 50% of atoms held and Si outermost. In rev-vdW-DF2 it had the lowest surface energy of 38 endings of 9 low-index faces that aren't polar, each in its smallest cell, at chemical potentials midway between those of the film's equilibria with its two neighbouring solids. In rev-vdW-DF2's tests of this slab with Cl, CO and an adatom, a finer k-mesh than the energies' moved an energy of adsorption by up to 0.02 eV (1.2%), and more held layers by 0.05 eV (3.8%), where the percentages are of those energies' mean size. The film is taken to be this form of the crystal, though it may grow in another, or be amorphous.", "method": "Plane-wave PAW DFT in our DFT code. rev-vdW-DF2 made the structures and vibrations, from starts that learned potentials proposed, and r²SCAN+rVV10, optB88-vdW and RPBE are single points on those structures. optB88-vdW is close kin to rev-vdW-DF2, so their agreement shows little, and RPBE has no dispersion, so it binds large fragments too weakly. A star marks what is adsorbed. Each fragment is alone in its cell on a clean face, where a film that grows is crowded and rough. Energies are electronic, with no zero-point energy unless they say so. The slab is Rh48Si48, with its lowest 48 atoms held, in a cell of 1.58 nm² by 25 Å, with a dipole correction. Its k-mesh is 2×2 shifted for structures and 2×2 shifted for energies, which are extrapolated from a Gaussian smearing of 0.2 eV. Each energy had a search for lower electronic states. rev-vdW-DF2's also tested for a magnet, and the other methods have spin only where it found one. Wavenumbers are with the slab held still, so by the reduced mass the stretch of a bond to one of its atoms is too low, by up to about half where that atom is much the lighter. Reactants and products are each at their lowest found, and apart, from runs that aren't among those timed here. For a metal complex that any cycle doses, a whole silane, H2, O2, O3 and N2O, that is only among the forms in which it lands from the gas. Atoms count as bonded within 1.22 times the sum of their covalent radii plus 0.1 Å, and hollows of different stacking aren't told apart.", "search": "The learned potential PET-MAD began 36 scans and 80 guesses with the bonds half made, and refined the lowest, which it also tried at 24 other places. Another learned potential climbed from 32 copies of the lowest tops. DFT tried 4 of the lowest paths, and a lower one may exist. Moves between sites and conformers are taken to be faster than the step. One calculator jumped between all these structures, which is the likely cause of any warning on its trajectory's energy.", "known_errors": ["Against 15 barriers of small molecules on Ru, Rh, Ir and NiAl, derived from measurements (three are those of functionals that match molecular beams, one of them RPBE), the mean absolute error was 0.41 eV (46% of the mean size) in rev-vdW-DF2, 0.50 (55%) in r²SCAN+rVV10, 0.35 (39%) in optB88-vdW and 0.16 (18%) in RPBE. On average rev-vdW-DF2 put the 7 from the gas 0.56 eV (77%) too low, the 5 splittings on the surface 0.29 eV (31%) too low and the 3 recombinations 0.28 eV (22%) too high. In rev-vdW-DF2, 29 differences between them of over 0.2 eV (0.87 on average) were 58% off, and 86% had the right sign. So rev-vdW-DF2 missed our pass mark (0.2 eV and 25%, with differences under 50% off and 85% right in sign). RPBE met it. Trends between faces are barely tested. No measured case had a halogen, a precursor or a large ligand, or was on Mo or a silicide.", "In all 26 whole reactions that were checked against tabulated enthalpies (of metal halides, carbonyls and RuO₄), all four methods put the way from the gaseous precursor to the film too far uphill, by a mean 1.6 to 1.9 eV a molecule (47% to 57% of the mean size). Their spread doesn't show this error, and how it's shared among the steps is unknown.", "A random 162 steps were searched again on PET-MAD alone, about three times as hard and from another seed. In rev-vdW-DF2 its top was over 0.1 eV lower (about 14% of a typical barrier) in 24, and that much higher in 11. Only 10 of the lower ones were converged saddles that lead to the products, and those were at most 0.5 eV lower.", "As a test of the program alone, VASP made r²SCAN+rVV10 single points on the same structures for 1099 steps of smaller fragments without spin. Its barriers differed from our DFT code's by a mean 0.004 eV (0.6% of their mean size), and by at most 0.03."], "outcome": "The top is a saddle that was converged on DFT's forces, with a negative curvature along its mode. DFT relaxations from its two sides gave the structures before and after it. Those could stop at 0.05 eV/Å, so either may be a shelf and no true minimum.", "top_above_the_reactants_eV": {"rev-vdW-DF2": 0.95, "r²SCAN+rVV10": 0.96, "optB88-vdW": 0.92, "RPBE": 0.53, "range": "0.43 eV, 51% of their mean size (0.04 eV without RPBE)"}, "reaction_energy_eV": {"rev-vdW-DF2": 0.5, "r²SCAN+rVV10": 0.59, "optB88-vdW": 0.42, "RPBE": 0.14, "range": "0.45 eV, 109% of their mean size (0.17 eV without RPBE)", "signs": "agree"}, "rates": {"about": "By transition-state theory, at kT/h over the highest in free energy of the top and the two sides, with no tunnelling, diffusion or count of equivalent paths. Where two fragments meet, a constant is per site, and is to be multiplied by both coverages. The adsorbate's atoms vibrate harmonically on a rigid slab, with imaginary modes and those under 50 cm⁻¹ raised to that, which understates the entropy of what is loosely bound.", "°C": [200, 300, 400], "forward": {"rev-vdW-DF2_zero_point_change_to_the_top_eV": -0.03, "rev-vdW-DF2_prefactor_over_the_top_at_300_°C_per_s": "2.3e+13", "log10_rate_constant_per_s": {"rev-vdW-DF2": [3.5, 5.2, 6.5], "r²SCAN+rVV10": [3.4, 5.1, 6.4], "optB88-vdW": [3.8, 5.5, 6.7], "RPBE": [8.0, 8.9, 9.6], "range": [4.6, 3.8, 3.2], "range_without_RPBE": [0.4, 0.4, 0.3]}}, "backward": {"rev-vdW-DF2_zero_point_change_to_the_top_eV": -0.04, "rev-vdW-DF2_prefactor_over_the_top_at_300_°C_per_s": "8.0e+11", "log10_rate_constant_per_s": {"rev-vdW-DF2": [7.5, 8.3, 8.8], "r²SCAN+rVV10": [8.3, 8.9, 9.4], "optB88-vdW": [7.0, 7.9, 8.5], "RPBE": [8.1, 8.8, 9.3], "range": [1.3, 1.0, 0.9], "range_without_RPBE": [1.3, 1.0, 0.9]}}}, "in_rev-vdW-DF2": {"apart": {"RhCl(CO)2*": "Rh to 4 Rh and 2 Si; C to 1 Rh (×2); Cl to 1 Si", "SiH3*": "Si to 2 Rh; H to 1 Rh", "Rh(CO)2*": "Rh to 4 Rh and 2 Si", "SiH3Cl*": "Si to 1 Rh; H to 1 Rh"}, "along_the_path": {"before": {"eV_against_the_top_on_the_structures_mesh": -0.02, "parting_Rh1–Cl6_Å": 2.47, "forming_Cl6–Si7_Å": 3.24, "bonded": "Rh to 2 Rh and 2 Si; Si to 2 Rh and 1 Si; H to 1 Rh"}, "top": {"eV_against_the_top_on_the_structures_mesh": 0.0, "parting_Rh1–Cl6_Å": 2.51, "forming_Cl6–Si7_Å": 2.86, "bonded": "Rh to 2 Rh and 2 Si; Si to 2 Rh and 1 Si; H to 1 Si; H to 1 Rh"}, "after": {"eV_against_the_top_on_the_structures_mesh": -0.85, "parting_Rh1–Cl6_Å": 4.99, "forming_Cl6–Si7_Å": 2.09, "bonded": "Rh to 2 Rh and 2 Si; Si to 2 Rh; H to 1 Si; H to 1 Rh"}}, "at_the_top": {"bonds_to_the_slab_Å": {"Rh1–Si(s)": [2.38, 2.46], "Rh1–Rh(s)": [2.89, 2.89], "Si7–Rh(s)": [2.39, 2.44], "Si7–Si(s)": [2.67], "H8–Si(s)": [1.76], "H9–Rh(s)": [1.72]}, "own_bonds_Å": {"Rh1–C2": 1.9, "C2–O3": 1.15, "Rh1–C4": 1.93, "C4–O5": 1.15, "Rh1–Cl6": 2.51, "Si7–H8": 1.64, "Si7–H9": 1.68, "Si7–H10": 1.49}, "bader_charge_e": -0.42, "bader_charges_e": {"Rh1": 0.11, "C2": 0.98, "O3": -1.11, "C4": 0.97, "O5": -1.09, "Cl6": -0.53, "Si7": 1.89}, "work_function_eV": {"clean": 4.84, "with_it": 5.29}, "d_band_centre_of_the_bonded_atoms_when_clean_eV": -2.06, "largest_move_of_a_slab_atom_Å": 0.22, "wavenumbers_cm-1": "82i 22 46 59 69 79 91 129 148 159 222 228 285 320 350 374 401 426 443 472 536 621 665 1072 1086 1405 1542 1996 2024 2153", "structure_Å": "Rh1 0.00 0.00 1.78; C2 1.60 -0.55 2.65; O3 2.54 -0.99 3.14; C4 -1.35 -0.95 2.78; O5 -2.10 -1.45 3.48; Cl6 -0.82 2.04 2.99; Si7 -0.86 4.37 1.32; H8 -2.36 3.74 1.56; H9 0.41 3.27 1.35; H10 -0.68 5.20 2.55; Rh(s) -0.78 0.88 -0.87; Rh(s) 1.19 -1.09 -0.62; Si(s) 1.42 1.24 0.20; Si(s) -1.06 -1.36 0.13; Rh(s) -1.28 5.44 -0.78; Rh(s) 0.72 3.51 -0.32; Si(s) -3.23 4.20 0.09"}}, "notes": ["Past the top further bonds part, to give Rh(CO)2* + SiH2Cl* + H*, so the path doesn't end at the equation's products, and any backward rate follows only from detailed balance."], "run_times": ["a search for a fragment's poses with the learned potential PET-MAD (102 atoms): 1,365 s on 16 vCPUs (AMD EPYC).", "a search for a step's saddles with the learned potential PET-MAD (106 atoms): 4,176 s on 16 vCPUs (AMD EPYC).", "rev-vdW-DF2 search for a saddle and its ends in our DFT code, with the learned potential PET-MAD choosing the steps, 2 runs (106 atoms): 942 to 1,925 s each on 16 vCPUs (AMD EPYC, Intel Xeon).", "rev-vdW-DF2 relaxation of a slab in our DFT code (96 atoms): 34 s on 16 vCPUs (AMD EPYC).", "rev-vdW-DF2 single point on a slab in our DFT code, with a search for lower electronic states, 3 runs (96 to 106 atoms): 30 to 389 s each on 16 vCPUs (AMD EPYC, Intel Xeon).", "r²SCAN+rVV10 single point on a slab in our DFT code, with a search for lower electronic states, 2 runs (96 to 106 atoms): 138 s each on 16 vCPUs (AMD EPYC).", "optB88-vdW single point on a slab in our DFT code, with a search for lower electronic states, 2 runs (96 to 106 atoms): 26 to 45 s each on 16 vCPUs (AMD EPYC).", "RPBE single point on a slab in our DFT code, with a search for lower electronic states, 2 runs (96 to 106 atoms): 19 to 25 s each on 16 vCPUs (AMD EPYC).", "searches for saddles and their ends with a learned potential, and not DFT (106 atoms): 9 s on one shared H100.", "rev-vdW-DF2 force constants of an adsorbate by finite differences in our DFT code, 2 runs (106 atoms): 859 to 1,040 s each on 16 vCPUs (AMD EPYC, Intel Xeon)."]}